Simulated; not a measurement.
{"material": "Ni₂In on InAlAs₂(001)", "family": "metallic compounds on III–V and II–VI semiconductors", "design": {"semiconductor": "InAlAs2", "face": "(001)", "contact": "Ni2In"}, "name": "Ni₂In on InAlAs₂(001)", "semiconductor": "InAlAs2", "semiconductor_face": "(001)", "contact": "Ni2In", "contact_structure": "relaxed from COD 7063465", "contact_space_group": "P6_3/mmc", "spin": "none, so any magnetic order is left out", "terminating_element": null, "segregated_element": null, "method": "Periodic cells of alternating semiconductor and contact, each with two interfaces and its own orientation of the contact, which takes the strain. The learned potential PET-MAD chose each cell's endings and arrangement. Our DFT code then relaxed all but the semiconductor's middle in r²SCAN (with that build's own PAW datasets, at 480 eV). That build's own runs of the bulk crystals set its energies and levels against tables of the crystals' lattices, energies of formation and HSE06 band edges. Those tables and the comparison with measurements were made beforehand, with older builds of our DFT code. A barrier joins r²SCAN's Fermi level to the bulk's HSE06 band edges through the electrostatic potential in that middle, with spin–orbit coupling in the valence edge. It and the interface energy are means of the cell's two interfaces. The interface energy is against the bulk semiconductor and the strained contact, whose strain energy is the learned potential's, at the chemical potentials given, which are in the middle of any range that is left free, and against the pure element for any added atoms. That with no reservoir has each cell at the potentials that favour it least, of those that the two crystals allow with the difference between the two mixed elements held as given. A relaxation has settled once its forces are under 0.12 eV/Å and the next step promises under 0.03 eV, or once they are under 0.35 eV/Å and two steps have gained under 0.03 eV.", "check_against_measurements": {"summary": "This method failed its comparison with measurements on such contacts. Against 47 published barriers of cleanly laid contacts on III–V crystals, nearly all pure metals and two on an antimony-covered face, it was 0.30 eV off (root mean square), and 0.19 eV too low on average. The difference between two contacts on one crystal was 0.22 eV off, which is worse than the 0.17 eV of predicting none, though the difference between two semiconductors under one metal did beat that. These compounds, the ordered alloys and interface energies are unchecked. So these values are this method's, and aren't known to be a real contact's.", "properties": {}}, "notes": ["arsenic's chemical potential is against its layers as r²SCAN relaxed them, which lie much further apart than in grey arsenic", "every interface is clean and at 0 K; the search lets the outer 3 to 4 Å of each crystal mix, which for a reactive metal can take up most or all of the contact, as that may be only 11 Å thick", "the search is short and can miss the lowest arrangement, and the barriers have no image lowering or band bending", "the k-mesh is shifted to leave out the zone's centre, so states at a band's very edge aren't sampled; a negative barrier means that the Fermi level lies in the band, and its size is rough", "VASP supplied the band edges' small steps from the k-mesh to the true extrema, and the spin–orbit shift", "the two mixed elements' chemical potentials differ as the energies of formation of InAs and AlAs do, or as nearly as the contact allows", "InAlAs₂ is an ordered crystal, which stands for the alloy with equal parts"], "caution": "Some of these results are doubtful; see the notes after them.", "electron_barrier_eV": 0.61, "hole_barrier_eV": 0.75, "hse06_band_gap_eV": 1.36, "interface_energy_J_per_m2": 0.59, "interface_energy_with_no_reservoir_J_per_m2": 0.6, "values_are": "means over the cells", "cells_without_a_result": 0, "barrier_standard_error_eV": 0.1, "barrier_standard_error_is": "from the 0.14 eV by which such a contact's cells usually scatter", "chemical_potentials_against_the_elements_eV": {"In": -0.02, "Al": -0.49, "As": -0.73, "Ni": -0.01}, "cells": [{"contact_face": "(10-11)", "contact_strains_percent": [-2.1, -2.5], "area_angstrom2": 103.6, "formula": "Al24As48In71Ni66", "electron_barrier_eV": 0.61, "hole_barrier_eV": 0.75, "interface_energy_J_per_m2": 0.47, "rough_electron_barriers_at_the_semiconductors_upper_and_lower_faces_from_the_field_in_its_middle_eV": [0.67, 0.55], "k_mesh": [4, 2, 1], "largest_force_eV_per_angstrom": 0.053, "relaxation_settled": true, "thickest_mixed_layer_angstrom": 0.0, "contact_atoms": 106, "contact_atoms_over_3.6_angstrom_from_the_semiconductors": 78, "structure_from_the_learned_potential": {"lattice_angstrom": [[8.311, 0.0, 0.0], [0.0, 12.467, 0.0], [0.528, -0.674, 40.87]], "species": ["Ni", "Ni", "Ni", "Ni", "In", "In", "In", "In", "In", "In", "In", "In", "Ni", "Ni", "Ni", "Ni", "Ni", "Ni", "Ni", "Ni", "Ni", "Ni", "Ni", "In", "Ni", "Ni", "In", "In", "In", "In", "In", "Ni", "In", "Ni", "In", "In", "In", "In", "In", "In", "In", "As", "As", "As", "As", "As", "As", "Al", "Al", "Al", "Al", "Al", "Al", "As", "As", "As", "As", "As", "As", "In", "In", "In", "In", "In", "In", "As", "As", "As", "As", "As", "As", "Al", "Al", "Al", "Al", "Al", "Al", "As", "As", "As", "As", "As", "As", "In", "In", "In", "In", "In", "In", "As", "As", "As", "As", "As", "As", "Al", "Al", "Al", "Al", "Al", "Al", "As", "As", "As", "As", "As", "As", "In", "In", "In", "In", "In", "In", "As", "As", "As", "As", "As", "As", "Al", "Al", "Al", "Al", "Al", "Al", "As", "As", "As", "As", "As", "As", "In", "In", "In", "In", "In", "In", "In", "In", "Ni", "In", "In", "In", "In", "In", "In", "Ni", "Ni", "In", "Ni", "Ni", "Ni", "Ni", "Ni", "Ni", "Ni", "Ni", "Ni", "Ni", "Ni", "Ni", "In", "In", "In", "In", "In", "In", "In", "In", "Ni", "Ni", "Ni", "Ni", "Ni", "Ni", "Ni", "Ni", "Ni", "Ni", "Ni", "Ni", "Ni", "Ni", "Ni", "Ni", "In", "In", "In", "In", "Ni", "Ni", "Ni", "Ni", "In", "In", "In", "In", "Ni", "Ni", "Ni", "Ni", "Ni", "Ni", "Ni", "Ni", "Ni", "Ni", "Ni", "Ni"], "cartesian_positions_angstrom": [[5.702, 8.229, -15.642], [1.509, 8.129, -15.697], [3.626, 2.131, -15.682], [7.819, 2.029, -15.586], [7.79, 6.319, -15.823], [5.704, 0.35, -15.678], [1.559, 0.063, -15.498], [3.688, 6.328, -15.811], [1.568, 3.92, -15.784], [5.721, 3.874, -15.334], [7.448, 10.297, -15.286], [3.827, 10.394, -15.263], [7.98, 4.093, -14.147], [3.471, 4.223, -14.238], [1.411, 10.055, -14.189], [3.637, 0.286, -13.975], [1.601, 6.133, -14.14], [7.801, 0.126, -13.939], [5.795, 6.25, -14.087], [1.702, 2.118, -13.956], [7.954, 8.11, -13.995], [5.969, 1.893, -13.624], [3.356, 8.165, -14.042], [5.62, 8.688, -12.938], [7.686, 10.295, -12.642], [3.411, 10.347, -12.672], [5.613, 11.926, -12.604], [8.078, 2.318, -12.361], [3.786, 2.443, -12.507], [3.771, 6.013, -12.51], [7.89, 5.975, -12.489], [1.728, 4.214, -12.318], [1.525, 12.15, -12.42], [5.904, 4.207, -12.342], [1.512, 8.371, -12.185], [6.595, 10.311, -10.316], [1.872, 5.985, -10.218], [6.02, 2.688, -10.21], [1.895, 2.875, -10.12], [2.414, 10.418, -10.232], [6.035, 5.678, -10.164], [4.006, 2.089, -8.647], [8.156, 2.099, -8.652], [4.014, 6.237, -8.6], [8.139, 6.227, -8.583], [4.476, 10.373, -8.648], [0.269, 10.382, -8.615], [0.045, -0.001, -7.285], [8.201, 4.151, -7.221], [8.353, 8.323, -7.249], [4.21, -0.018, -7.288], [4.058, 4.156, -7.227], [4.214, 8.324, -7.261], [6.277, 0.012, -5.927], [6.139, 4.152, -5.889], [6.275, 8.311, -5.904], [2.123, 0.005, -5.934], [1.987, 4.151, -5.899], [2.126, 8.306, -5.917], [6.233, 10.389, -4.298], [6.233, 2.078, -4.298], [6.233, 6.233, -4.298], [2.078, 10.389, -4.298], [2.078, 2.078, -4.298], [2.078, 6.233, -4.298], [0.0, 10.389, -2.695], [0.0, 2.078, -2.695], [0.0, 6.233, -2.695], [4.156, 10.389, -2.695], [4.156, 2.078, -2.695], [4.156, 6.233, -2.695], [0.0, 0.0, -1.348], [8.311, 4.156, -1.348], [8.311, 8.311, -1.348], [4.156, 0.0, -1.348], [4.156, 4.156, -1.348], [4.156, 8.311, -1.348], [6.233, 0.0, 0.0], [6.233, 4.156, 0.0], [6.233, 8.311, 0.0], [2.078, 0.0, 0.0], [2.078, 4.156, 0.0], [2.078, 8.311, 0.0], [6.233, 10.389, 1.603], [6.233, 2.078, 1.603], [6.233, 6.233, 1.603], [2.078, 10.389, 1.603], [2.078, 2.078, 1.603], [2.078, 6.233, 1.603], [0.0, 10.389, 3.206], [0.0, 2.078, 3.206], [0.0, 6.233, 3.206], [4.156, 10.389, 3.206], [4.156, 2.078, 3.206], [4.156, 6.233, 3.206], [0.0, 0.0, 4.554], [8.311, 4.156, 4.554], [8.311, 8.311, 4.554], [4.156, 0.0, 4.554], [4.156, 4.156, 4.554], [4.156, 8.311, 4.554], [6.232, 0.016, 5.915], [6.234, 4.143, 5.893], [6.229, 8.287, 5.906], [2.078, 0.016, 5.915], [2.077, 4.143, 5.893], [2.082, 8.286, 5.905], [6.218, 10.381, 7.478], [2.085, 10.38, 7.476], [6.221, 6.2, 7.512], [2.08, 6.199, 7.512], [6.239, 2.1, 7.533], [2.065, 2.1, 7.533], [-0.002, 10.348, 9.06], [8.307, 6.189, 9.111], [4.152, 10.385, 9.099], [4.152, 6.151, 9.136], [4.154, 2.147, 9.144], [8.309, 2.118, 9.163], [8.314, 12.423, 10.375], [4.155, 8.262, 10.39], [-0.003, 8.276, 10.412], [4.159, 0.04, 10.394], [8.303, 4.193, 10.574], [4.15, 4.148, 10.632], [2.088, 8.213, 11.737], [6.219, 8.209, 11.741], [6.241, 12.436, 11.716], [2.076, 12.45, 11.72], [2.038, 4.183, 12.015], [6.256, 4.178, 12.015], [1.541, 1.929, 13.414], [6.093, 10.313, 13.287], [2.23, 10.322, 13.278], [6.636, 1.921, 13.449], [6.23, 6.341, 13.64], [2.067, 6.35, 13.64], [0.017, 9.243, 15.074], [4.151, 9.364, 15.389], [0.004, 1.528, 15.504], [4.18, 1.323, 15.315], [1.92, 3.318, 16.038], [4.155, 5.732, 15.811], [6.586, 11.853, 15.771], [-0.002, 5.95, 16.023], [1.764, 11.853, 15.77], [6.22, 7.471, 16.012], [2.078, 7.47, 16.012], [6.425, 3.298, 16.107], [6.078, 9.596, 17.16], [4.186, 11.569, 17.139], [2.232, 9.58, 17.187], [4.16, 3.463, 17.27], [4.141, 7.772, 17.444], [0.015, 10.828, 17.417], [2.504, 1.239, 17.413], [0.04, 3.682, 17.642], [2.045, 5.407, 17.589], [-0.008, 8.279, 17.347], [6.272, 5.423, 17.589], [5.831, 1.19, 17.463], [2.199, 11.498, 18.906], [6.17, 11.43, 18.961], [1.976, 7.698, 18.954], [0.012, 1.095, 18.179], [6.301, 7.744, 18.946], [4.154, 1.662, 19.213], [4.16, 5.41, 19.015], [-0.0, 5.283, 19.512], [6.205, 3.372, 18.986], [4.153, 9.651, 18.994], [2.143, 3.391, 19.035], [-0.034, 9.562, 19.382], [6.075, 5.727, 20.636], [2.25, 5.636, 20.675], [0.057, 11.846, 20.292], [4.166, 11.715, 20.544], [-0.057, 7.565, 20.811], [4.148, 7.672, 20.603], [1.958, 1.162, 20.456], [6.389, 1.153, 20.363], [6.095, 9.6, 20.748], [2.136, 9.637, 20.622], [0.03, 2.705, 20.085], [4.096, 3.674, 20.856], [-0.01, 9.935, 22.067], [4.066, 9.86, 22.23], [1.807, 3.43, 21.886], [6.465, 3.472, 21.73], [2.058, 11.691, 22.134], [6.2, 11.776, 22.147], [4.181, 5.669, 22.258], [-0.008, 5.553, 22.254], [6.173, 7.471, 22.45], [2.082, 7.535, 22.328], [-0.041, 1.033, 22.219], [4.146, 1.222, 22.135], [0.005, 7.894, 23.778], [4.087, 7.897, 23.906], [2.066, 1.206, 23.611], [6.193, 1.599, 23.565], [1.998, 9.662, 23.941], [6.203, 9.804, 23.716], [4.257, 3.466, 23.513], [-0.104, 3.345, 23.722], [0.055, 11.638, 23.922], [4.108, 11.799, 23.841], [2.112, 5.321, 23.551], [6.254, 5.136, 23.604]]}, "structure_relaxed_in_r2scan": {"lattice_angstrom": [[8.311, 0.0, 0.0], [0.0, 12.467, 0.0], [0.521, -0.686, 40.854]], "species": ["Ni", "Ni", "Ni", "Ni", "In", "In", "In", "In", "In", "In", "In", "In", "Ni", "Ni", "Ni", "Ni", "Ni", "Ni", "Ni", "Ni", "Ni", "Ni", "Ni", "In", "Ni", "Ni", "In", "In", "In", "In", "In", "Ni", "In", "Ni", "In", "In", "In", "In", "In", "In", "In", "As", "As", "As", "As", "As", "As", "Al", "Al", "Al", "Al", "Al", "Al", "As", "As", "As", "As", "As", "As", "In", "In", "In", "In", "In", "In", "As", "As", "As", "As", "As", "As", "Al", "Al", "Al", "Al", "Al", "Al", "As", "As", "As", "As", "As", "As", "In", "In", "In", "In", "In", "In", "As", "As", "As", "As", "As", "As", "Al", "Al", "Al", "Al", "Al", "Al", "As", "As", "As", "As", "As", "As", "In", "In", "In", "In", "In", "In", "As", "As", "As", "As", "As", "As", "Al", "Al", "Al", "Al", "Al", "Al", "As", "As", "As", "As", "As", "As", "In", "In", "In", "In", "In", "In", "In", "In", "Ni", "In", "In", "In", "In", "In", "In", "Ni", "Ni", "In", "Ni", "Ni", "Ni", "Ni", "Ni", "Ni", "Ni", "Ni", "Ni", "Ni", "Ni", "Ni", "In", "In", "In", "In", "In", "In", "In", "In", "Ni", "Ni", "Ni", "Ni", "Ni", "Ni", "Ni", "Ni", "Ni", "Ni", "Ni", "Ni", "Ni", "Ni", "Ni", "Ni", "In", "In", "In", "In", "Ni", "Ni", "Ni", "Ni", "In", "In", "In", "In", "Ni", "Ni", "Ni", "Ni", "Ni", "Ni", "Ni", "Ni", "Ni", "Ni", "Ni", "Ni"], "cartesian_positions_angstrom": [[5.718, 8.242, -15.642], [1.519, 8.154, -15.68], [3.642, 2.133, -15.673], [7.822, 2.036, -15.573], [7.8, 6.344, -15.823], [5.718, 0.325, -15.652], [1.576, 0.04, -15.479], [3.688, 6.36, -15.812], [1.575, 3.94, -15.78], [5.737, 3.872, -15.369], [7.479, 10.281, -15.303], [3.828, 10.404, -15.254], [7.972, 4.126, -14.172], [3.504, 4.235, -14.267], [1.426, 10.034, -14.173], [3.667, 0.293, -13.975], [1.598, 6.113, -14.165], [7.808, 0.122, -13.937], [5.801, 6.22, -14.119], [1.714, 2.126, -13.988], [7.972, 8.109, -13.975], [5.958, 1.913, -13.621], [3.363, 8.172, -14.041], [5.632, 8.665, -12.937], [7.682, 10.301, -12.651], [3.437, 10.376, -12.665], [5.634, 11.965, -12.57], [8.092, 2.33, -12.401], [3.767, 2.465, -12.51], [3.771, 6.018, -12.518], [7.894, 5.982, -12.485], [1.727, 4.229, -12.324], [1.547, 12.144, -12.429], [5.891, 4.232, -12.363], [1.56, 8.342, -12.187], [6.585, 10.22, -10.328], [1.848, 6.037, -10.222], [6.024, 2.695, -10.24], [1.888, 2.91, -10.117], [2.392, 10.314, -10.22], [6.009, 5.686, -10.167], [4.003, 2.076, -8.668], [8.148, 2.095, -8.662], [3.988, 6.245, -8.589], [8.118, 6.236, -8.575], [4.464, 10.364, -8.64], [0.248, 10.384, -8.603], [0.033, 0.007, -7.286], [8.19, 4.151, -7.233], [8.342, 8.32, -7.243], [4.2, -0.015, -7.296], [4.058, 4.149, -7.245], [4.208, 8.32, -7.252], [6.265, 0.009, -5.92], [6.133, 4.151, -5.88], [6.269, 8.313, -5.889], [2.115, 0.002, -5.929], [1.982, 4.149, -5.899], [2.117, 8.311, -5.906], [6.233, 10.389, -4.298], [6.233, 2.078, -4.298], [6.233, 6.233, -4.298], [2.078, 10.389, -4.298], [2.078, 2.078, -4.298], [2.078, 6.233, -4.298], [0.0, 10.389, -2.695], [0.0, 2.078, -2.695], [0.0, 6.233, -2.695], [4.156, 10.389, -2.695], [4.156, 2.078, -2.695], [4.156, 6.233, -2.695], [0.0, 0.0, -1.348], [8.311, 4.156, -1.348], [8.311, 8.311, -1.348], [4.156, 0.0, -1.348], [4.156, 4.156, -1.348], [4.156, 8.311, -1.348], [6.233, 0.0, 0.0], [6.233, 4.156, 0.0], [6.233, 8.311, 0.0], [2.078, 0.0, 0.0], [2.078, 4.156, 0.0], [2.078, 8.311, 0.0], [6.233, 10.389, 1.603], [6.233, 2.078, 1.603], [6.233, 6.233, 1.603], [2.078, 10.389, 1.603], [2.078, 2.078, 1.603], [2.078, 6.233, 1.603], [0.0, 10.389, 3.206], [0.0, 2.078, 3.206], [0.0, 6.233, 3.206], [4.156, 10.389, 3.206], [4.156, 2.078, 3.206], [4.156, 6.233, 3.206], [0.0, 0.0, 4.554], [8.311, 4.156, 4.554], [8.311, 8.311, 4.554], [4.156, 0.0, 4.554], [4.156, 4.156, 4.554], [4.156, 8.311, 4.554], [6.233, 0.015, 5.916], [6.235, 4.146, 5.894], [6.229, 8.282, 5.908], [2.078, 0.015, 5.917], [2.076, 4.146, 5.895], [2.081, 8.282, 5.907], [6.22, 10.376, 7.478], [2.088, 10.374, 7.479], [6.226, 6.197, 7.52], [2.081, 6.197, 7.52], [6.24, 2.1, 7.533], [2.067, 2.099, 7.534], [-0.002, 10.339, 9.053], [8.308, 6.182, 9.113], [4.154, 10.372, 9.092], [4.154, 6.142, 9.131], [4.154, 2.136, 9.13], [8.308, 2.113, 9.152], [8.309, 12.418, 10.368], [4.157, 8.254, 10.392], [-0.001, 8.273, 10.419], [4.159, 0.027, 10.389], [8.307, 4.177, 10.585], [4.152, 4.132, 10.634], [2.093, 8.203, 11.743], [6.219, 8.197, 11.749], [6.236, 12.434, 11.709], [2.075, 12.44, 11.702], [2.048, 4.157, 12.02], [6.253, 4.152, 12.019], [1.625, 1.899, 13.45], [6.141, 10.313, 13.289], [2.202, 10.324, 13.276], [6.638, 1.898, 13.463], [6.254, 6.314, 13.656], [2.064, 6.327, 13.654], [0.026, 9.28, 15.084], [4.145, 9.42, 15.439], [0.008, 1.537, 15.512], [4.171, 1.349, 15.37], [1.922, 3.359, 16.053], [4.158, 5.753, 15.821], [6.587, 11.866, 15.787], [0.003, 5.952, 16.004], [1.751, 11.868, 15.791], [6.218, 7.465, 16.035], [2.096, 7.461, 16.035], [6.418, 3.338, 16.095], [6.103, 9.588, 17.175], [4.181, 11.634, 17.139], [2.203, 9.575, 17.207], [4.165, 3.494, 17.276], [4.149, 7.791, 17.464], [0.008, 10.855, 17.438], [2.479, 1.284, 17.437], [0.027, 3.673, 17.635], [2.025, 5.411, 17.627], [-0.005, 8.272, 17.329], [6.297, 5.429, 17.623], [5.851, 1.237, 17.464], [2.201, 11.51, 18.896], [6.165, 11.444, 18.95], [1.975, 7.691, 18.959], [0.01, 1.11, 18.208], [6.31, 7.738, 18.956], [4.163, 1.676, 19.212], [4.16, 5.438, 19.01], [0.002, 5.29, 19.5], [6.203, 3.391, 19.016], [4.159, 9.674, 18.964], [2.14, 3.396, 19.051], [-0.028, 9.549, 19.372], [6.082, 5.716, 20.636], [2.241, 5.634, 20.679], [0.054, 11.818, 20.27], [4.166, 11.755, 20.525], [-0.052, 7.571, 20.823], [4.155, 7.695, 20.569], [1.964, 1.155, 20.433], [6.395, 1.15, 20.35], [6.123, 9.606, 20.736], [2.131, 9.639, 20.605], [0.033, 2.73, 20.11], [4.109, 3.695, 20.84], [-0.001, 9.946, 22.07], [4.08, 9.878, 22.198], [1.827, 3.413, 21.898], [6.463, 3.455, 21.756], [2.067, 11.692, 22.143], [6.203, 11.775, 22.161], [4.182, 5.669, 22.247], [-0.008, 5.54, 22.241], [6.168, 7.478, 22.429], [2.113, 7.545, 22.309], [-0.028, 1.025, 22.192], [4.136, 1.243, 22.135], [0.018, 7.868, 23.716], [4.107, 7.91, 23.883], [2.06, 1.193, 23.635], [6.196, 1.545, 23.555], [2.013, 9.664, 23.907], [6.202, 9.791, 23.711], [4.26, 3.473, 23.533], [-0.092, 3.343, 23.719], [0.056, 11.644, 23.926], [4.116, 11.798, 23.828], [2.108, 5.331, 23.537], [6.256, 5.15, 23.595]]}}, {"contact_face": "(10-11)", "contact_strains_percent": [3.2, 2.8], "area_angstrom2": 86.3, "formula": "Al20As39In53Ni51", "electron_barrier_eV": 0.61, "hole_barrier_eV": 0.75, "interface_energy_J_per_m2": 0.71, "k_mesh": [4, 4, 1], "largest_force_eV_per_angstrom": 0.077, "relaxation_settled": true, "thickest_mixed_layer_angstrom": 0.5, "contact_atoms": 81, "contact_atoms_over_3.6_angstrom_from_the_semiconductors": 55, "structure_from_the_learned_potential": {"lattice_angstrom": [[4.156, 8.311, 0.0], [-8.311, 4.156, 0.0], [-1.92, -0.069, 38.161]], "species": ["In", "In", "Ni", "Ni", "Ni", "In", "In", "In", "In", "Ni", "Ni", "Ni", "Ni", "Ni", "Ni", "Ni", "Ni", "In", "Ni", "Ni", "In", "In", "Ni", "In", "In", "In", "In", "As", "As", "As", "In", "In", "Al", "Al", "Al", "Al", "Al", "As", "As", "As", "As", "As", "As", "In", "In", "In", "In", "In", "As", "As", "As", "As", "As", "Al", "Al", "Al", "Al", "Al", "As", "As", "As", "As", "As", "In", "In", "In", "In", "In", "As", "As", "As", "As", "As", "Al", "Al", "Al", "Al", "Al", "As", "As", "As", "As", "As", "In", "In", "In", "In", "In", "As", "As", "As", "As", "As", "Al", "Al", "Al", "Al", "Al", "As", "As", "As", "As", "As", "In", "In", "In", "In", "In", "Ni", "In", "In", "In", "In", "Ni", "In", "In", "Ni", "Ni", "Ni", "Ni", "Ni", "Ni", "Ni", "Ni", "Ni", "Ni", "Ni", "In", "In", "Ni", "In", "Ni", "Ni", "In", "In", "In", "Ni", "Ni", "Ni", "Ni", "Ni", "Ni", "Ni", "Ni", "Ni", "In", "In", "In", "Ni", "Ni", "Ni", "In", "In", "In", "Ni", "Ni", "Ni", "Ni", "Ni", "Ni", "Ni", "Ni", "Ni"], "cartesian_positions_angstrom": [[-2.249, 4.141, -14.166], [2.262, 5.702, -14.139], [-0.406, 6.642, -14.006], [3.613, 8.2, -13.723], [-4.972, 5.489, -13.651], [-3.0, 10.426, -14.033], [0.734, 2.294, -13.576], [-3.255, 7.292, -14.246], [-0.335, 9.379, -12.978], [-1.997, 1.745, -13.001], [0.327, 4.685, -12.736], [1.639, 7.56, -12.336], [-4.131, 3.588, -12.259], [-2.984, 5.896, -12.009], [-4.337, 10.66, -11.78], [-6.654, 4.098, -12.527], [-5.444, 7.674, -12.556], [-0.609, 6.85, -11.43], [-1.735, 10.603, -10.973], [0.819, 2.815, -10.942], [3.519, 8.888, -11.067], [-1.625, 3.674, -11.324], [0.847, 9.932, -10.8], [1.927, 5.247, -10.761], [-3.248, 8.39, -11.247], [-5.332, 5.529, -10.907], [-3.796, 10.53, -9.162], [-0.577, 10.289, -8.897], [0.576, 2.272, -8.641], [0.246, 6.253, -8.614], [-2.262, 5.618, -9.33], [-2.06, 2.409, -8.702], [-4.318, 4.008, -7.253], [-4.15, 8.388, -7.362], [0.086, 0.125, -7.393], [0.109, 4.251, -7.185], [-0.05, 8.335, -7.332], [-4.594, 6.154, -8.376], [-6.306, 4.123, -5.844], [-6.146, 8.35, -5.864], [2.097, 8.375, -6.023], [-2.106, 4.12, -5.953], [-2.091, 8.291, -5.936], [-2.078, 10.389, -4.298], [-6.233, 6.233, -4.298], [2.078, 6.233, -4.298], [-2.078, 2.078, -4.298], [-2.078, 6.233, -4.298], [-4.156, 2.078, -2.695], [-4.156, 6.233, -2.695], [-4.156, 10.389, -2.695], [0.0, 2.078, -2.695], [-0.0, 6.233, -2.695], [-4.156, 4.156, -1.348], [-4.156, 8.311, -1.348], [0.0, 0.0, -1.348], [0.0, 4.156, -1.348], [0.0, 8.311, -1.348], [-6.233, 4.156, 0.0], [-6.233, 8.311, 0.0], [2.078, 8.311, 0.0], [-2.078, 4.156, 0.0], [-2.078, 8.311, 0.0], [-2.078, 10.389, 1.603], [-6.233, 6.233, 1.603], [2.078, 6.233, 1.603], [-2.078, 2.078, 1.603], [-2.078, 6.233, 1.603], [-4.156, 2.078, 3.206], [-4.156, 6.233, 3.206], [-4.156, 10.389, 3.206], [0.0, 2.078, 3.206], [-0.0, 6.233, 3.206], [-4.156, 4.156, 4.554], [-4.156, 8.311, 4.554], [0.0, 0.0, 4.554], [0.0, 4.156, 4.554], [0.0, 8.311, 4.554], [-6.24, 4.145, 5.906], [-6.232, 8.299, 5.901], [2.076, 8.313, 5.909], [-2.078, 4.158, 5.896], [-2.078, 8.314, 5.916], [2.054, 6.224, 7.489], [-2.083, 6.229, 7.503], [-2.077, 2.091, 7.504], [-6.245, 6.219, 7.504], [-2.091, 10.394, 7.53], [-4.145, 2.084, 9.121], [-4.163, 6.201, 9.106], [-4.201, 10.421, 9.117], [-0.008, 6.166, 9.123], [-0.001, 2.129, 9.13], [0.02, 8.269, 10.386], [-4.246, 8.299, 10.398], [-0.004, 0.059, 10.448], [-4.094, 4.147, 10.509], [-0.009, 4.15, 10.584], [-2.123, 8.31, 11.62], [-6.21, 4.198, 11.771], [2.051, 8.333, 11.796], [-6.209, 8.299, 11.94], [-2.08, 4.039, 11.991], [-2.101, 10.355, 13.252], [-2.333, 6.414, 13.355], [2.304, 6.323, 13.487], [-6.279, 6.16, 13.535], [-2.678, 1.714, 13.725], [-1.853, 4.13, 14.385], [-3.81, 10.832, 15.495], [-0.337, 2.247, 15.44], [0.279, 5.388, 15.435], [-4.117, 3.972, 15.518], [1.8, 7.671, 15.732], [-0.721, 8.884, 15.46], [-4.608, 7.546, 15.794], [-6.415, 5.231, 15.89], [-2.229, 6.48, 15.84], [-2.635, 1.77, 16.462], [-1.679, 4.245, 16.846], [3.9, 8.524, 17.068], [2.334, 5.722, 17.205], [-2.73, 8.867, 17.08], [-1.835, 11.48, 17.249], [1.395, 3.366, 16.973], [-0.248, 7.106, 17.252], [-4.581, 5.512, 17.464], [1.82, 8.267, 18.433], [-6.831, 5.429, 18.642], [-0.884, 2.345, 18.301], [-2.519, 6.684, 18.476], [-0.552, 9.449, 18.065], [-5.031, 7.898, 18.387], [-3.401, 3.339, 18.592], [-3.834, 10.528, 18.74], [0.143, 4.784, 18.681], [-2.019, 8.938, 19.806], [0.422, 9.615, 20.311], [1.509, 3.262, 20.408], [-0.126, 7.207, 19.682], [3.792, 8.485, 20.184], [-4.542, 5.525, 19.904], [-2.086, 4.893, 20.289], [2.222, 5.785, 19.895], [-5.712, 3.146, 19.76], [-1.427, 10.169, 22.019], [-1.162, 2.499, 21.028], [-4.314, 8.036, 20.758], [-3.782, 3.602, 21.329], [0.139, 5.069, 21.31], [-4.083, 10.704, 21.549], [-1.584, 6.994, 21.689], [1.626, 7.62, 21.692], [-6.428, 5.04, 21.739], [-2.75, 11.527, 23.669], [-1.788, 4.396, 22.803], [2.278, 4.946, 22.25], [1.131, 10.028, 22.802], [0.657, 3.148, 22.876], [-3.262, 8.649, 22.962], [-0.498, 8.277, 23.539], [-0.46, 0.449, 22.849], [-3.771, 5.848, 22.193]]}, "structure_relaxed_in_r2scan": {"lattice_angstrom": [[4.156, 8.311, 0.0], [-8.311, 4.156, 0.0], [-1.907, -0.072, 38.144]], "species": ["In", "In", "Ni", "Ni", "Ni", "In", "In", "In", "In", "Ni", "Ni", "Ni", "Ni", "Ni", "Ni", "Ni", "Ni", "In", "Ni", "Ni", "In", "In", "Ni", "In", "In", "In", "In", "As", "As", "As", "In", "In", "Al", "Al", "Al", "Al", "Al", "As", "As", "As", "As", "As", "As", "In", "In", "In", "In", "In", "As", "As", "As", "As", "As", "Al", "Al", "Al", "Al", "Al", "As", "As", "As", "As", "As", "In", "In", "In", "In", "In", "As", "As", "As", "As", "As", "Al", "Al", "Al", "Al", "Al", "As", "As", "As", "As", "As", "In", "In", "In", "In", "In", "As", "As", "As", "As", "As", "Al", "Al", "Al", "Al", "Al", "As", "As", "As", "As", "As", "In", "In", "In", "In", "In", "Ni", "In", "In", "In", "In", "Ni", "In", "In", "Ni", "Ni", "Ni", "Ni", "Ni", "Ni", "Ni", "Ni", "Ni", "Ni", "Ni", "In", "In", "Ni", "In", "Ni", "Ni", "In", "In", "In", "Ni", "Ni", "Ni", "Ni", "Ni", "Ni", "Ni", "Ni", "Ni", "In", "In", "In", "Ni", "Ni", "Ni", "In", "In", "In", "Ni", "Ni", "Ni", "Ni", "Ni", "Ni", "Ni", "Ni", "Ni"], "cartesian_positions_angstrom": [[-2.268, 4.135, -14.152], [2.262, 5.698, -14.133], [-0.436, 6.639, -13.999], [3.626, 8.194, -13.724], [-4.942, 5.456, -13.644], [-2.99, 10.413, -14.0], [0.727, 2.286, -13.574], [-3.263, 7.305, -14.244], [-0.319, 9.352, -12.967], [-1.967, 1.723, -13.001], [0.354, 4.678, -12.726], [1.66, 7.521, -12.333], [-4.142, 3.566, -12.223], [-3.01, 5.914, -12.032], [-4.313, 10.692, -11.772], [-6.642, 4.104, -12.55], [-5.456, 7.652, -12.56], [-0.603, 6.824, -11.423], [-1.76, 10.595, -10.974], [0.819, 2.818, -10.946], [3.488, 8.889, -11.016], [-1.622, 3.688, -11.348], [0.847, 9.924, -10.795], [1.952, 5.25, -10.74], [-3.245, 8.394, -11.25], [-5.339, 5.545, -10.89], [-3.8, 10.505, -9.121], [-0.578, 10.3, -8.894], [0.572, 2.279, -8.651], [0.28, 6.262, -8.611], [-2.225, 5.601, -9.326], [-2.06, 2.486, -8.735], [-4.318, 4.003, -7.242], [-4.145, 8.378, -7.364], [0.058, 0.137, -7.412], [0.101, 4.253, -7.189], [-0.058, 8.35, -7.344], [-4.538, 6.137, -8.375], [-6.324, 4.125, -5.849], [-6.154, 8.342, -5.862], [2.088, 8.366, -6.01], [-2.106, 4.131, -5.935], [-2.09, 8.292, -5.926], [-2.078, 10.389, -4.298], [-6.233, 6.233, -4.298], [2.078, 6.233, -4.298], [-2.078, 2.078, -4.298], [-2.078, 6.233, -4.298], [-4.156, 2.078, -2.695], [-4.156, 6.233, -2.695], [-4.156, 10.389, -2.695], [0.0, 2.078, -2.695], [0.0, 6.233, -2.695], [-4.156, 4.156, -1.348], [-4.156, 8.311, -1.348], [0.0, 0.0, -1.348], [0.0, 4.156, -1.348], [0.0, 8.311, -1.348], [-6.233, 4.156, 0.0], [-6.233, 8.311, 0.0], [2.078, 8.311, 0.0], [-2.078, 4.156, 0.0], [-2.078, 8.311, 0.0], [-2.078, 10.389, 1.603], [-6.233, 6.233, 1.603], [2.078, 6.233, 1.603], [-2.078, 2.078, 1.603], [-2.078, 6.233, 1.603], [-4.156, 2.078, 3.206], [-4.156, 6.233, 3.206], [-4.156, 10.389, 3.206], [0.0, 2.078, 3.206], [0.0, 6.233, 3.206], [-4.156, 4.156, 4.554], [-4.156, 8.311, 4.554], [0.0, 0.0, 4.554], [0.0, 4.156, 4.554], [0.0, 8.311, 4.554], [-6.24, 4.147, 5.902], [-6.232, 8.3, 5.899], [2.075, 8.321, 5.908], [-2.079, 4.159, 5.896], [-2.078, 8.32, 5.914], [2.06, 6.228, 7.491], [-2.085, 6.232, 7.505], [-2.078, 2.094, 7.514], [-6.246, 6.219, 7.507], [-2.093, 10.396, 7.532], [-4.154, 2.092, 9.118], [-4.165, 6.203, 9.1], [-4.199, 10.421, 9.119], [-0.007, 6.173, 9.109], [-0.0, 2.133, 9.128], [0.005, 8.27, 10.384], [-4.239, 8.3, 10.405], [-0.016, 0.059, 10.455], [-4.116, 4.156, 10.515], [-0.009, 4.16, 10.581], [-2.123, 8.342, 11.626], [-6.23, 4.21, 11.773], [2.032, 8.344, 11.792], [-6.21, 8.319, 11.928], [-2.086, 4.076, 11.968], [-1.992, 10.381, 13.299], [-2.338, 6.436, 13.366], [2.312, 6.334, 13.48], [-6.301, 6.196, 13.547], [-2.758, 1.76, 13.702], [-1.829, 4.125, 14.356], [-3.826, 10.807, 15.493], [-0.399, 2.148, 15.462], [0.256, 5.403, 15.4], [-4.102, 3.986, 15.495], [1.819, 7.688, 15.709], [-0.729, 8.83, 15.49], [-4.617, 7.537, 15.825], [-6.395, 5.262, 15.904], [-2.25, 6.458, 15.849], [-2.706, 1.767, 16.467], [-1.656, 4.205, 16.833], [3.973, 8.47, 17.138], [2.34, 5.721, 17.174], [-2.746, 8.897, 17.081], [-1.838, 11.501, 17.246], [1.318, 3.426, 16.852], [-0.229, 7.06, 17.275], [-4.525, 5.456, 17.474], [1.832, 8.231, 18.415], [-6.795, 5.516, 18.618], [-0.924, 2.289, 18.312], [-2.525, 6.711, 18.469], [-0.547, 9.409, 18.076], [-5.146, 7.85, 18.394], [-3.417, 3.328, 18.578], [-3.84, 10.517, 18.761], [0.156, 4.741, 18.68], [-1.997, 8.953, 19.815], [0.452, 9.619, 20.286], [1.517, 3.251, 20.47], [-0.128, 7.183, 19.69], [3.831, 8.534, 20.134], [-4.522, 5.54, 19.911], [-2.057, 4.893, 20.265], [2.199, 5.76, 19.885], [-5.719, 3.163, 19.76], [-1.382, 10.164, 22.014], [-1.149, 2.495, 21.027], [-4.314, 8.049, 20.737], [-3.766, 3.614, 21.318], [0.148, 5.074, 21.318], [-4.013, 10.719, 21.532], [-1.597, 6.998, 21.684], [1.663, 7.619, 21.669], [-6.432, 5.008, 21.722], [-2.726, 11.497, 23.671], [-1.79, 4.37, 22.799], [2.292, 4.97, 22.255], [1.152, 10.019, 22.783], [0.676, 3.153, 22.891], [-3.252, 8.662, 22.944], [-0.455, 8.259, 23.522], [-0.435, 0.434, 22.856], [-3.766, 5.84, 22.197]]}}], "notes_on_the_results": {"notes": ["in cell 2 part of the thin contact has sheared or left its crystal's sites, and the interface energy includes what that gained", "along (001) this ordered alloy is a stack of pure planes, and the search tried only three of each face's four endings, so which parent compound's layer meets the contact, and a surplus of up to a plane, may come from that limit or from only a slight preference"]}, "run_times": ["structure search with the learned potential PET-MAD, 2 runs (163 to 209 atoms): 965 to 1,046 s each on 16 vCPUs (AMD EPYC).", "r²SCAN relaxation of a contact's cell in our DFT code, 2 runs (163 to 209 atoms): 92 to 151 s each on 32 vCPUs (AMD EPYC).", "r²SCAN single point of a contact's cell in our DFT code, 2 runs (163 to 209 atoms): 120 to 129 s each on 32 vCPUs (AMD EPYC).", "r²SCAN single point of the bulk semiconductor in our DFT code (4 atoms): 5 s on 16 vCPUs (AMD EPYC).", "r²SCAN single points of the bulk references in our DFT code, 3 runs (1 to 4 atoms): 6 to 9 s each on 8 vCPUs (AMD EPYC, Intel Xeon).", "r²SCAN single points of the bulk references in our DFT code, 3 runs (1 to 6 atoms): 4 to 6 s each on 16 vCPUs (AMD EPYC, Intel Xeon).", "relaxation of the strained bulk contact with the learned potential PET-MAD, 2 runs (6 atoms): 18 to 19 s each on 4 vCPUs (AMD EPYC).", "relaxations of a shaken bulk supercell with the learned potential PET-MAD, 2 runs (72 to 96 atoms): 39 to 46 s each on 16 vCPUs (AMD EPYC).", "r²SCAN relaxation of a bulk supercell of the contact in our DFT code, 2 runs (72 to 96 atoms): 53 to 158 s each on 16 vCPUs (Intel Xeon).", "r²SCAN single point of a bulk supercell of the contact in our DFT code, 4 runs (72 to 96 atoms): 21 to 121 s each on 16 vCPUs (AMD EPYC, Intel Xeon)."]}